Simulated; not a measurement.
{"molecule": "FeCl2(CO)2", "what": "How dicarbonyldichloroiron ionises, takes up an electron and breaks into ions, in the gas", "formula": "C2Cl2FeO2", "ligands": {"CO": "carbonyl"}, "about": "Each species is calculated as one molecule in vacuum, in its lowest form found. Molecules are chosen to fill series, and some have never been made.", "series": ["The ions of MCl2(CO)2, in the gas", "The ions of Fe(CO)2X2, in the gas", "The ions of FeClₙ(CO)2, in the gas", "The ions of FeCl2(CO)ₙ, in the gas", "Ions by the loss of Cl from MCl2(CO)2, in the gas", "Ions by the loss of X from Fe(CO)2X2, in the gas", "Ions by the loss of Cl from FeCl2(CO)ₙ, in the gas", "Ions by the loss of CO from MCl2(CO)2, in the gas", "Ions by the loss of CO from Fe(CO)2X2, in the gas", "Ions by the loss of CO from FeClₙ(CO)2, in the gas", "Ions by the loss of CO from FeCl2(CO)ₙ, in the gas"], "method": {"program": "PySCF 2.15.1, with density fitting. Our own code converges most of its orbitals, by direct minimisation, moves the atoms, and does some of its sums in a faster order.", "structures": "Relaxed in ωB97X-D3(BJ) and def2-TZVP (def2-SVP on C and H past 12 atoms), with core potentials beyond Kr, and with diffuse s and p functions for an anion. Differences of its forces gave the harmonic vibrations. Hirshfeld's charges and spins rest on spherical, spin-restricted Hartree–Fock atoms in their ground configurations, with fractional fillings.", "search": "A neutral's shapes, conformers and spins were searched with the learned potential OrbMol-v2, and then with DFT. Each ion was relaxed in its likely spins, first in def2-SVP, from the neutral's structure, from forms that the potential proposed and, with up to 8 atoms, from stretched and bent ones. It's the lowest form that any start reached, even if its bonds changed. Other isomers weren't searched for, and may lie lower.", "energies": "Differences of single points on those structures, with all electrons and scalar relativity (X2C), in x2c-TZVPPall with diffuse s, p and d functions (on H, x2c-TZVPall with a diffuse s). Each electronic state is the lowest found in ωB97X-D3(BJ), and the other methods start from it. Open shells are unrestricted, and so is a singlet where that was found to lower it. The main method is ωB97M-V, whose VV10 term is added after convergence, and B2GP-PLYP is a double hybrid. Each species has the spin that is lowest in ωB97M-V, unless all three other functionals put another lower. PBE0, and r²SCAN more so, tend to spread a hole or an extra electron too widely, which makes such ions too stable. An anion counts only if it holds its electron, in ωB97M-V and at its own structure, since the energy of one that doesn't depends on the basis.", "CCSD(T)": "On BHandHLYP's determinant of the same state, in x2c-QZVPPall with diffuse s to f functions (on H, x2c-TZVPPall with diffuse s and p). The empty orbitals are cut to the natural ones with fillings over about 10⁻⁴, and MP2 adds the rest. The valence is correlated, with the outer core of groups 1 to 12 and the filled d shell of groups 13 and 14. It isn't extrapolated to a complete basis.", "shared_terms": "Every method's value includes the same spin–orbit shift, from two-component X2C with Boettger's screening, in a split-valence basis, with 30% exact and 70% non-collinear Slater exchange, whose spin part is scaled where a transition metal's spin would otherwise change. In tests that scaling itself lowered a state by up to 0.14 eV (2% of an ionisation energy), and which states had it isn't recorded. The shift can also miss much of a degenerate level's lowering, which matters most in small radicals of heavy metals. Adiabatic values and thresholds are for 0 K, with the same unscaled zero-point energies. Vertical ones have none. An affinity is positive where the anion lies below the neutral.", "neutrals_whose_search_was_refined_in_PBE0-D3(BJ)_in_dft": ["FeCl(CO)2", "CO"]}, "checks_against_measurements": ["On 24 measured vertical ionisation energies of transition metals' compounds (d⁰ and d¹⁰ halides and oxides, metallocenes and two carbonyls), ωB97M-V is off by a mean of 0.22 eV (2.3%), which passes the limit of 5% that was set beforehand, as do its trends. It had no case like this one, so this counts as unchecked.", "On 23 measured adiabatic ionisation energies of transition metals' compounds (small oxides, carbonyls, Cp compounds and three monofluorides), ωB97M-V is off by a mean of 0.22 eV (2.9%), which passes the limit of 5% that was set beforehand, as do its trends. It had no case like this one, so this counts as unchecked.", "On 36 measured adiabatic electron affinities of transition metals' compounds (mostly oxides and carbonyls, with only two halides), ωB97M-V is off by a mean of 0.20 eV (9.8%), which passes the limit of 12% that was set beforehand, as do its trends. It had no case like this one, so this counts as unchecked.", "On 14 measured vertical detachment energies (two thirds of them of metal halides' closed-shell anions), ωB97M-V is off by a mean of 0.13 eV (2.7%), but that is too few to judge. It gave no value for 1 more. Its mean signed error is -2.0%, and its largest is 0.22 eV. Its differences between related molecules are 17% off, and 5 of the 5 that are clearly not zero have the right sign. The other methods' mean errors are PBE0-D3(BJ) 11.1% on 14, r²SCAN-D4 15.0% on 14, B2GP-PLYP-D3(BJ) 5.4% on 14, CCSD(T) 1.2% on 14.", "On 16 measured thresholds of dissociative ionisation (of halomethanes, three hydrides and three carbonyls), ωB97M-V is off by a mean of 0.25 eV (2.1%), which passes the limit of 3% that was set beforehand, as do its trends. It had no case like this one, so this counts as unchecked.", "Vertical affinities and the other thresholds have no check of their own."], "check_of_the_search": "120 of these molecules, of up to 25 atoms, were drawn at random and calculated again from other starts, with twice the search. Of 63 main-group ones, 59 kept their ionisation energies and adiabatic affinity within 0.05 eV (about 0.5% of an ionisation energy), and in 1 a value changed by over 0.2 eV or only one search found the ion. Of 57 with a transition metal, 54 kept their ionisation energies and adiabatic affinity within 0.05 eV (about 0.5% of an ionisation energy), and in none a value changed by over 0.2 eV or only one search found the ion.", "check_in_a_second_code": "Psi4 1.11 repeated ωB97M-V's single points for 56 small molecules drawn at random, from its own first guess and with no search for the electronic state. Of 99 adiabatic ionisation energies and affinities, 88 agree within 0.02 eV (about 0.2% of an ionisation energy, or 1% of an affinity), and 9 differ by over 0.1 eV. In 8 of those Psi4's total energies are the higher, as they would be if it stopped in a higher state. The median difference is 0.3 meV. ", "doubts": ["Some of these results are doubtful; see the notes after them."], "ionisation": {"vertical_ionisation_energy": {"eV": {"ωB97M-V": 9.39, "PBE0-D3(BJ)": 9.17, "r²SCAN-D4": 8.97, "B2GP-PLYP-D3(BJ)": 9.23, "CCSD(T)": 9.08}, "agreement": "They agree on its sign, and span 0.42 eV (4% of ωB97M-V's).", "of_which_eV": {"spin–orbit": 0.0}}, "adiabatic_ionisation_energy": {"eV": {"ωB97M-V": 9.16, "PBE0-D3(BJ)": 8.97, "r²SCAN-D4": 8.8, "B2GP-PLYP-D3(BJ)": 9.01, "CCSD(T)": 8.89}, "agreement": "They agree on its sign, and span 0.36 eV (4% of ωB97M-V's).", "of_which_eV": {"zero-point": 0.03, "spin–orbit": 0.0}}, "the_ion's_relaxation_from_the_neutral's_structure_in_ωB97M-V_eV": -0.26, "the_orbital_that_is_emptied_in_ωB97M-V": {"percent_on": {"Fe 3d": 89, "C 2p": 5}, "rms_radius_Å": 1.1, "without_that_electron_it_is_a": "sextet"}}, "attachment": {"vertical_electron_affinity": {"eV": {"ωB97M-V": 1.69, "PBE0-D3(BJ)": 1.81, "r²SCAN-D4": 2.05, "B2GP-PLYP-D3(BJ)": 1.34, "CCSD(T)": 1.56}, "agreement": "They agree on its sign, and span 0.71 eV (42% of ωB97M-V's).", "of_which_eV": {"spin–orbit": 0.0}}, "adiabatic_electron_affinity": {"eV": {"ωB97M-V": 2.36, "PBE0-D3(BJ)": 2.6, "r²SCAN-D4": 3.01, "B2GP-PLYP-D3(BJ)": 2.61, "CCSD(T)": 2.5}, "agreement": "They agree on its sign, and span 0.65 eV (28% of ωB97M-V's).", "of_which_eV": {"zero-point": 0.0, "spin–orbit": 0.0}}, "anion's_vertical_detachment_energy": {"eV": {"ωB97M-V": 3.05, "PBE0-D3(BJ)": 3.1, "r²SCAN-D4": 3.22, "B2GP-PLYP-D3(BJ)": 3.21, "CCSD(T)": 3.03}, "agreement": "They agree on its sign, and span 0.19 eV (6% of ωB97M-V's).", "of_which_eV": {"spin–orbit": 0.0}}, "the_ion's_relaxation_from_the_neutral's_structure_in_ωB97M-V_eV": -0.66, "the_extra_electron's_orbital_in_the_relaxed_anion_in_ωB97M-V": {"percent_on": {"Fe 3d": 59, "C 2p": 17, "Cl 3p": 11, "O 2p": 10}, "rms_radius_Å": 1.6, "without_that_electron_it_is_a": "quintet"}}, "breaking": {"a_threshold_is": "The least energy that an electron has to bring, for two parts at rest in their lowest forms. An ion can appear later than that, since no barrier or rate of breaking is calculated, and attachment happens only at the molecule's resonances, which aren't calculated either. A negative threshold means that the step gives out energy. To break a bond into neutrals or an ion pair, an electron usually has to excite the molecule first, which can take several eV more than the energy given. Only the breaks that are listed were calculated, and another, such as one within a ligand or the loss of H2 or HX, may need less.", "breaks": [{"parts": [{"species": "FeCl(CO)2", "name": "dicarbonylchloroiron", "spins": {"FeCl(CO)2": "quartet", "FeCl(CO)2⁺": "quintet", "FeCl(CO)2⁻": "triplet"}, "in_ωB97M-V_eV": {"adiabatic ionisation energy": 7.7, "adiabatic electron affinity": 1.81}}, {"species": "Cl", "name": "chlorine atom", "spins": {"Cl": "doublet", "Cl⁺": "triplet", "Cl⁻": "singlet"}, "in_ωB97M-V_eV": {"adiabatic ionisation energy": 12.99, "adiabatic electron affinity": 3.59}}], "thresholds": [{"bond dissociation energy at 0 K": "FeCl2(CO)2 → FeCl(CO)2 + Cl", "eV": {"ωB97M-V": 3.48, "PBE0-D3(BJ)": 3.28, "r²SCAN-D4": 3.1, "B2GP-PLYP-D3(BJ)": 3.39, "CCSD(T)": 3.5}, "agreement": "They agree on its sign, and span 0.40 eV (11% of ωB97M-V's).", "of_which_eV": {"zero-point": -0.02, "spin–orbit": -0.04}}, {"dissociative ionisation": "e⁻ + FeCl2(CO)2 → FeCl(CO)2⁺ + Cl + 2 e⁻", "eV": {"ωB97M-V": 11.17, "PBE0-D3(BJ)": 11.15, "r²SCAN-D4": 11.36, "B2GP-PLYP-D3(BJ)": 11.08, "CCSD(T)": 11.2}, "agreement": "They agree on its sign, and span 0.28 eV (3% of ωB97M-V's).", "of_which_eV": {"zero-point": -0.01, "spin–orbit": -0.04}, "dissociation_energy_of_FeCl2(CO)2⁺_into_these_in_ωB97M-V_eV": 2.01}, {"dissociative ionisation": "e⁻ + FeCl2(CO)2 → FeCl(CO)2 + Cl⁺ + 2 e⁻", "eV": {"ωB97M-V": 16.46, "PBE0-D3(BJ)": 16.25, "r²SCAN-D4": 16.12, "B2GP-PLYP-D3(BJ)": 16.28, "CCSD(T)": 16.4}, "agreement": "They agree on its sign, and span 0.34 eV (2% of ωB97M-V's).", "of_which_eV": {"zero-point": -0.02, "spin–orbit": -0.01}, "dissociation_energy_of_FeCl2(CO)2⁺_into_these_in_ωB97M-V_eV": 7.3}, {"dissociative attachment": "e⁻ + FeCl2(CO)2 → FeCl(CO)2⁻ + Cl", "eV": {"ωB97M-V": 1.66, "PBE0-D3(BJ)": 1.23, "r²SCAN-D4": 0.57, "B2GP-PLYP-D3(BJ)": 1.47, "CCSD(T)": 1.28}, "agreement": "They agree on its sign, and span 1.09 eV (66% of ωB97M-V's).", "of_which_eV": {"zero-point": -0.01, "spin–orbit": -0.04}, "dissociation_energy_of_FeCl2(CO)2⁻_into_these_in_ωB97M-V_eV": 4.02}, {"dissociative attachment": "e⁻ + FeCl2(CO)2 → FeCl(CO)2 + Cl⁻", "eV": {"ωB97M-V": -0.11, "PBE0-D3(BJ)": -0.24, "r²SCAN-D4": -0.47, "B2GP-PLYP-D3(BJ)": -0.12, "CCSD(T)": -0.02}, "agreement": "They leave its sign open, as one is within 0.05 eV of zero, and span 0.45 eV (409% of ωB97M-V's).", "of_which_eV": {"zero-point": -0.02, "spin–orbit": 0.0}, "dissociation_energy_of_FeCl2(CO)2⁻_into_these_in_ωB97M-V_eV": 2.25}, {"ion pair": "e⁻ + FeCl2(CO)2 → FeCl(CO)2⁺ + Cl⁻ + e⁻", "eV": {"ωB97M-V": 7.59, "PBE0-D3(BJ)": 7.63, "r²SCAN-D4": 7.79, "B2GP-PLYP-D3(BJ)": 7.58, "CCSD(T)": 7.67}, "agreement": "They agree on its sign, and span 0.21 eV (3% of ωB97M-V's).", "of_which_eV": {"zero-point": -0.01, "spin–orbit": 0.0}}]}, {"parts": [{"species": "FeCl2(CO)", "name": "carbonyldichloroiron", "spins": {"FeCl2(CO)": "quintet", "FeCl2(CO)⁺": "sextet", "FeCl2(CO)⁻": "quartet"}, "in_ωB97M-V_eV": {"adiabatic ionisation energy": 9.66, "adiabatic electron affinity": 2.25}}, {"species": "CO", "name": "carbon monoxide", "spins": {"CO": "singlet", "CO⁺": "doublet"}, "in_ωB97M-V_eV": {"adiabatic ionisation energy": 14.21}, "notes": ["No form of CO⁻ was found that holds its electron and lies less than 1 eV above CO, in ωB97X-D3(BJ) and without zero-point energy."]}], "thresholds": [{"bond dissociation energy at 0 K": "FeCl2(CO)2 → FeCl2(CO) + CO", "eV": {"ωB97M-V": 0.49, "PBE0-D3(BJ)": 0.6, "r²SCAN-D4": 0.79, "B2GP-PLYP-D3(BJ)": 0.54, "CCSD(T)": 0.57}, "agreement": "They agree on its sign, and span 0.30 eV (61% of ωB97M-V's).", "of_which_eV": {"zero-point": -0.06, "spin–orbit": 0.0}}, {"dissociative ionisation": "e⁻ + FeCl2(CO)2 → FeCl2(CO)⁺ + CO + 2 e⁻", "eV": {"ωB97M-V": 10.15, "PBE0-D3(BJ)": 10.01, "r²SCAN-D4": 9.9, "B2GP-PLYP-D3(BJ)": 10.07, "CCSD(T)": 9.95}, "agreement": "They agree on its sign, and span 0.25 eV (2% of ωB97M-V's).", "of_which_eV": {"zero-point": -0.04, "spin–orbit": 0.0}, "dissociation_energy_of_FeCl2(CO)2⁺_into_these_in_ωB97M-V_eV": 0.99}, {"dissociative ionisation": "e⁻ + FeCl2(CO)2 → FeCl2(CO) + CO⁺ + 2 e⁻", "eV": {"ωB97M-V": 14.71, "PBE0-D3(BJ)": 14.58, "r²SCAN-D4": 14.62, "B2GP-PLYP-D3(BJ)": 14.56, "CCSD(T)": 14.57}, "agreement": "They agree on its sign, and span 0.15 eV (1% of ωB97M-V's).", "of_which_eV": {"zero-point": -0.05, "spin–orbit": 0.0}, "dissociation_energy_of_FeCl2(CO)2⁺_into_these_in_ωB97M-V_eV": 5.55}, {"dissociative attachment": "e⁻ + FeCl2(CO)2 → FeCl2(CO)⁻ + CO", "eV": {"ωB97M-V": -1.76, "PBE0-D3(BJ)": -1.84, "r²SCAN-D4": -2.01, "B2GP-PLYP-D3(BJ)": -1.45, "CCSD(T)": -1.81}, "agreement": "They agree on its sign, and span 0.56 eV (32% of ωB97M-V's).", "of_which_eV": {"zero-point": -0.06, "spin–orbit": 0.0}, "dissociation_energy_of_FeCl2(CO)2⁻_into_these_in_ωB97M-V_eV": 0.59}, {"ion pair": "e⁻ + FeCl2(CO)2 → FeCl2(CO)⁻ + CO⁺ + e⁻", "eV": {"ωB97M-V": 12.45, "PBE0-D3(BJ)": 12.14, "r²SCAN-D4": 11.83, "B2GP-PLYP-D3(BJ)": 12.57, "CCSD(T)": 12.19}, "agreement": "They agree on its sign, and span 0.74 eV (6% of ωB97M-V's).", "of_which_eV": {"zero-point": -0.05, "spin–orbit": 0.0}}]}], "notes": ["In ωB97M-V the lowest dissociative ionisation here is e⁻ + FeCl2(CO)2 → FeCl2(CO)⁺ + CO + 2 e⁻, at 10.15 eV. It's the lowest in the other methods too.", "In ωB97M-V the lowest dissociative attachment here is e⁻ + FeCl2(CO)2 → FeCl2(CO)⁻ + CO, at -1.76 eV. It's the lowest in the other methods too."]}, "structures": [{"species": "FeCl2(CO)2", "spin": "quintet", "⟨S²⟩_in_ωB97M-V": 6.03, "spins_relaxed": ["singlet", "triplet", "quintet"], "electronic_energies_of_other_low_spins_over_this_one_eV": {"triplet": {"ωB97M-V": 0.56, "PBE0-D3(BJ)": 0.48, "r²SCAN-D4": 0.22, "B2GP-PLYP-D3(BJ)": 0.63}}, "starts_relaxed": {"by the learned potential": 30, "by DFT": 15}, "in_ωB97X-D3(BJ)": {"parts": [{"part": "Fe", "count": 1, "Hirshfeld_charge_e": 0.27, "Hirshfeld_spin": 3.55}, {"part": "Cl", "count": 2, "distances_Å": {"Fe–Cl": 2.182}, "Hirshfeld_charge_e": -0.29, "Hirshfeld_spin": 0.19}, {"part": "CO", "count": 2, "distances_Å": {"Fe–C": 2.16}, "Hirshfeld_charge_e": 0.16, "Hirshfeld_spin": 0.04}], "angles_degrees": {"C–Fe–C": [100], "C–Fe–Cl": [101, 102], "Cl–Fe–Cl": [143]}, "zero_point_energy_eV": 0.447, "harmonic_wavenumbers_cm⁻¹": "39 45 52 76 84 212 227 237 287 296 302 350 447 2277 2285", "atoms_Å": "Fe 0.000 0.000 0.000; Cl -0.183 -1.491 1.582; Cl -0.795 0.579 -1.946; C -0.168 1.845 1.110; O -0.365 2.783 1.690; C 2.129 -0.023 -0.361; O 3.219 -0.136 -0.594"}}, {"species": "FeCl2(CO)2⁺", "spin": "sextet", "⟨S²⟩_in_ωB97M-V": 8.77, "spins_relaxed": ["doublet", "quartet", "sextet"], "electronic_energies_of_other_low_spins_over_this_one_eV": {"quartet": {"ωB97M-V": 0.29, "PBE0-D3(BJ)": 0.17, "r²SCAN-D4": -0.03, "B2GP-PLYP-D3(BJ)": 0.3}}, "starts_relaxed": {"by the learned potential": 44, "by DFT": 17}, "in_ωB97X-D3(BJ)": {"parts": [{"part": "Fe", "count": 1, "Hirshfeld_charge_e": 0.5, "Hirshfeld_spin": 3.96}, {"part": "Cl", "count": 2, "distances_Å": {"Fe–Cl": 2.083}, "Hirshfeld_charge_e": -0.03, "Hirshfeld_spin": 0.44}, {"part": "CO", "count": 2, "distances_Å": {"Fe–C": 2.226}, "Hirshfeld_charge_e": 0.28, "Hirshfeld_spin": 0.08}], "angles_degrees": {"C–Fe–C": [108], "C–Fe–Cl": [106], "Cl–Fe–Cl": [125]}, "zero_point_energy_eV": 0.474, "harmonic_wavenumbers_cm⁻¹": "40 54 57 74 97 233 250 275 277 291 299 448 530 2362 2363", "atoms_Å": "Fe 0.000 0.000 0.000; Cl -0.451 -1.522 1.349; Cl -0.911 0.255 -1.856; C -0.325 1.903 1.108; O -0.562 2.836 1.665; C 2.180 -0.179 -0.412; O 3.255 -0.336 -0.653"}}, {"species": "FeCl2(CO)2⁻", "spin": "quartet", "⟨S²⟩_in_ωB97M-V": 3.95, "spins_relaxed": ["doublet", "quartet", "sextet"], "electronic_energies_of_other_low_spins_over_this_one_eV": {"doublet": {"ωB97M-V": 0.47, "PBE0-D3(BJ)": 0.44, "r²SCAN-D4": 0.04, "B2GP-PLYP-D3(BJ)": 0.69}}, "starts_relaxed": {"by the learned potential": 60, "by DFT": 19}, "in_ωB97X-D3(BJ)": {"parts": [{"part": "Fe", "count": 1, "Hirshfeld_charge_e": 0.06, "Hirshfeld_spin": 3.01}, {"part": "Cl", "count": 2, "distances_Å": {"Fe–Cl": 2.289}, "Hirshfeld_charge_e": -0.44, "Hirshfeld_spin": 0.1}, {"part": "CO", "count": 2, "distances_Å": {"Fe–C": 1.928}, "Hirshfeld_charge_e": -0.08, "Hirshfeld_spin": -0.1}], "angles_degrees": {"C–Fe–C": [87], "C–Fe–Cl": [110], "Cl–Fe–Cl": [124]}, "zero_point_energy_eV": 0.444, "harmonic_wavenumbers_cm⁻¹": "47 52 64 73 93 243 270 319 320 322 348 415 490 1980 2122", "atoms_Å": "Fe 0.000 0.000 0.000; Cl -0.266 -1.877 1.282; Cl -0.875 0.247 -2.100; C -0.362 1.570 1.059; O -0.492 2.517 1.685; C 1.849 0.543 0.011; O 2.923 0.931 0.064"}}], "notes_on_the_results": {"doubts": ["ωB97M-V is 0.39 eV from CCSD(T) for e⁻ + FeCl2(CO)2 → FeCl(CO)2⁻ + Cl, so the main value is unsure.", "CCSD(T) is unsure, since its triples move it by 0.70 eV for e⁻ + FeCl2(CO)2 → FeCl(CO)2⁻ + Cl.", "The methods disagree on the spin of FeCl2(CO)2⁺: the quartet is lower in r²SCAN-D4, by up to 0.03 eV. The relaxed FeCl2(CO)2⁺ is taken as the sextet in every method.", "In the reference determinant of CCSD(T), FeCl2(CO)2⁻ is a mixture of spins (⟨S²⟩ is 4.16, against 3.75 for a pure quartet), which makes CCSD(T) and B2GP-PLYP-D3(BJ) less sure.", "The methods disagree on the spin of FeCl(CO)2: the doublet is lower in r²SCAN-D4 and B2GP-PLYP-D3(BJ), by up to 0.22 eV. The relaxed FeCl(CO)2 is taken as the quartet in every method.", "In the reference determinant of B2GP-PLYP-D3(BJ), FeCl(CO)2 is a mixture of spins (⟨S²⟩ is 4.12, against 3.75 for a pure quartet), which makes B2GP-PLYP-D3(BJ) less sure.", "In ωB97M-V, FeCl(CO)2⁻ is a mixture of spins (⟨S²⟩ is 2.47, against 2.00 for a pure triplet), and no energy is corrected for that.", "In the reference determinant of CCSD(T), FeCl2(CO)⁻ is a mixture of spins (⟨S²⟩ is 4.19, against 3.75 for a pure quartet), which makes CCSD(T) and B2GP-PLYP-D3(BJ) less sure.", "In the reference determinant of CCSD(T), FeCl2(CO)2⁻ at the neutral's structure is a mixture of spins (⟨S²⟩ is 4.21, against 3.75 for a pure quartet), which makes CCSD(T) and B2GP-PLYP-D3(BJ) less sure."]}, "run_times": ["search over shapes, conformers and spins, with the learned potential OrbMol-v2, 2 runs (5 to 7 atoms): 21 to 25 s each on 4 vCPUs (AMD EPYC).", "ωB97X-D3(BJ) relaxations of a neutral species, with its vibrations, and its single points in four functionals and with spin–orbit coupling, and its ions at that structure, its Hartree–Fock orbitals and its dipole in small fields, in PySCF (7 atoms): 2,624 s on 8 vCPUs (AMD EPYC).", "CCSD(T) in a quadruple-zeta basis, in PySCF, 6 runs (7 atoms): 4,554 to 7,929 s each on 32 vCPUs (AMD EPYC, Intel Xeon).", "search over the ions' shapes, conformers and spins, with the learned potential OrbMol-v2, 3 runs (5 to 7 atoms): 35 to 74 s each on 4 vCPUs (AMD EPYC).", "ωB97X-D3(BJ) relaxations of a cation, with its vibrations, and its single points in four functionals and with spin–orbit coupling, in PySCF (7 atoms): 2,162 s on 8 vCPUs (AMD EPYC).", "ωB97X-D3(BJ) relaxations of an anion, with its vibrations, and its single points in four functionals and with spin–orbit coupling, in PySCF (7 atoms): 3,185 s on 8 vCPUs (AMD EPYC).", "ωB97X-D3(BJ) relaxations of a neutral species, with its vibrations, and its single points in four functionals and with spin–orbit coupling, and its ions at that structure, its Hartree–Fock orbitals and its dipole in small fields, in PySCF, 4 runs (1 to 6 atoms): 20 to 2,081 s each on 4 vCPUs (AMD EPYC).", "CCSD(T) in a quadruple-zeta basis, in PySCF, 12 runs (5 to 6 atoms): 1,025 to 3,162 s each on 16 vCPUs (AMD EPYC, Intel Xeon).", "ωB97X-D3(BJ) relaxations of a cation, with its vibrations, and its single points in four functionals and with spin–orbit coupling, in PySCF, 4 runs (1 to 6 atoms): 14 to 1,413 s each on 4 vCPUs (AMD EPYC).", "ωB97X-D3(BJ) relaxations of an anion, with its vibrations, and its single points in four functionals and with spin–orbit coupling, in PySCF, 3 runs (1 to 6 atoms): 13 to 2,266 s each on 4 vCPUs (AMD EPYC).", "CCSD(T) in a quadruple-zeta basis, in PySCF, 5 runs (1 to 2 atoms): 6 to 11 s each on 4 vCPUs (AMD EPYC).", "ωB97X-D3(BJ) relaxations of an anion, in PySCF (2 atoms): 14 s on 4 vCPUs (AMD EPYC)."]}